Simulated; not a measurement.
{"formula": "MgTiTeO6", "space_group": "P-31c", "property": "Seebeck coefficient against doping and temperature", "of": {"carriers": "electrons"}, "method": {"name": "Boltzmann equation at a constant relaxation time, on r²SCAN's bands with spin–orbit coupling", "program": "The DFT code and BoltzTraP2 26.3.1", "known_error": "In our only tests with gaps over 1 eV in r²SCAN, on three oxides and TiCoSb, whose gaps reach 2.2 eV, it fell short of all 14 measured coefficients, typically by a third. Our checks add no k-points between the lines that a note describes, so a value can occasionally be off by several times what they show, above all where many bands cross near an edge, as in a supercell."}, "notes": ["Each mass is that of one parabolic band with as many electrons and the same conductivity or Seebeck coefficient.", "The values without an axis are for grains of all orientations side by side.", "While one sign of carrier conducts, the coefficient depends on how the relaxation time changes with energy, and not on its length. The second set of values has scattering in proportion to the density of states, which in doped crystals missed measurements by more, nearly always falling short, and sometimes had the wrong sign.", "The highest power factor is sought among the dopings of 10¹⁷ to 10²¹ per cm³ that give the coefficient the carriers' own sign, and leave the Fermi level within 0.5 eV of the gap.", "Doping only moves the Fermi level in the static crystal's bands, which is crude at 10²¹ per cm³. Phonon drag and polarons are left out, and whether the crystal can be so doped or so heated isn't calculated.", "The remaining notes are on the crystal's structure and ground state.", "In a wide-gap oxide of Ti, V, Nb, Ta, Mo or W, the gap in r²SCAN is typically 0 to 15% below the measured edge of absorption, by our tests."], "caution": "The crystal's structure or ground state is in some doubt; see the notes after the results.", "structure": {"cell": {"a": 5.071, "c": 9.041}, "sites": [["Mg", "2b", 0, 0, 0], ["Ti", "2c", "1/3", "2/3", 0.25], ["Te", "2d", "2/3", "1/3", 0.25], ["O", "12i", 0.0061, 0.3578, 0.6343]], "relaxed_in": "r²SCAN", "starting_structure": "a calculated one from the Alexandria database"}, "values": {"net_doping_per_cm3": [1e+18, 1e+19, 1e+20, 1e+21], "seebeck_coefficient_microvolt_per_K": {"300 K": [-532, -336, -156, -53], "600 K": [-642, -444, -254, -109], "900 K": [-718, -520, -325, -151]}, "seebeck_coefficient_with_scattering_by_density_of_states_microvolt_per_K": {"300 K": [-477, -281, -105, -3], "600 K": [-570, -373, -182, -27], "900 K": [-641, -443, -248, -70]}, "seebeck_coefficient_by_axis_microvolt_per_K": {"a": {"300 K": [-533, -337, -158, -55], "600 K": [-644, -447, -257, -111], "900 K": [-720, -522, -327, -153]}, "c": {"300 K": [-523, -326, -144, null], "600 K": [-613, -415, null, null], "900 K": [null, -486, null, null]}}, "conductivity_over_relaxation_time_1e18_per_ohm_m_s": {"300 K": [0.024, 0.24, 2.3, 16], "600 K": [0.018, 0.18, 1.7, 12], "900 K": [0.012, 0.12, 1.1, 8.3]}, "conductivity_over_relaxation_time_by_axis_1e18_per_ohm_m_s": {"a": {"300 K": [0.032, 0.32, 3.1, 22], "600 K": [0.025, 0.25, 2.4, 17], "900 K": [0.016, 0.16, 1.5, 12]}, "c": {"300 K": [0.007, 0.07, 0.64, null], "600 K": [0.0047, 0.047, null, null], "900 K": [null, 0.025, null, null]}}, "fermi_level_above_the_conduction_band_bottom_eV": {"300 K": [-0.1, -0.03, 0.04, 0.2], "600 K": [-0.26, -0.14, -0.01, 0.16], "900 K": [-0.47, -0.29, -0.11, 0.1]}, "conductivity_mass_in_electron_masses": {"300 K": [1.2, 1.2, 1.3, 1.8], "600 K": [1.5, 1.5, 1.6, 2.4], "900 K": [2.4, 2.4, 2.5, 3.4]}, "seebeck_mass_in_electron_masses": {"300 K": [1.4, 1.4, 1.4, 1.8], "600 K": [1.6, 1.6, 1.6, 2.0], "900 K": [1.9, 1.9, 1.9, 2.1]}, "highest_power_factor_over_relaxation_time_1e10_W_per_m_K2_s": {"300 K": 5.6, "600 K": 15, "900 K": 19}, "doping_at_that_power_factor_per_cm3": {"300 K": 2e+20, "600 K": 5e+20, "900 K": 7e+20}, "seebeck_coefficient_at_that_power_factor_microvolt_per_K": {"300 K": -129, "600 K": -144, "900 K": -174}, "gap_of_these_bands_eV": 3.01}, "ground_state": {"method": "r²SCAN", "program": "dft", "energy_above_hull_meV_per_atom": 54, "magnetic_order": "none"}, "notes_on_the_results": {"notes": ["The bands have a gap of 3.01 eV, against a gap of 3.01 eV without spin–orbit coupling.", "Within 0.3 eV of their bottom, the conduction bands have minima at Γ (one valley), at A (one valley, 0.11 eV higher) and at M (3 valleys, 0.29 eV higher). Valleys with a barrier of under 15 meV between them count as one. Where two bands cross, the interpolation can make the crossing look like a valley.", "The sums count the calculated bands' states within 1.2 eV of the band edges, with BoltzTraP2's limit on the Fermi function's argument (fd._FD_XMAX) set to 60. For the second set, our script finds the mean squared velocity at each energy in bins of 0.005 meV, on up to eight randomly shifted k-meshes.", "BoltzTraP2 interpolated the bands from 385 k-points that symmetry leaves distinct, and misses further points near the edges by about 2 meV. The crystal's lattice planes lie up to 9.0 Å apart, so each k-point near a band edge was put on a line of 16 across the zone, at right angles to those planes. As a check, the sums were repeated with lines of half as many, and with a Fourier series that is smoother from one line to the next, each time with other random shifts. That changes the given tables of Seebeck coefficients and conductivities by 5% or less, with a coefficient's size taken as at least 86 μV/K and at most 500. Any that it changes by over 5%, or doesn't give, is null, as is an axis's coefficient wherever its conductivity is. So is any mass or power factor that rests on one, or itself changes by over 10%, or whose best doping isn't settled.", "The remaining notes are on the crystal's structure and ground state.", "The crystal lies 54 meV per atom above another structure of this formula, one from our own calculations in space group P4_2nm."]}, "run_times": {"this_property": ["r²SCAN+SOC single point with band energies, 3 runs (18 atoms, 48 k-points): from 8 s (bands at 35 k-points) to 20 s (bands at 128 k-points) on 16 vCPUs, summing to 44 s.", "r²SCAN+SOC single point with band energies, 2 runs (18 atoms, 48 k-points): 68 s (bands at 128 k-points) and 83 s (bands at 129 k-points) on 16 vCPUs (Intel Xeon).", "BoltzTraP2, band interpolation and Boltzmann transport, 3 runs (18 atoms, 16 bands): from 19 s (385 irreducible k-points) to 29 s (229 irreducible k-points) on 4 vCPUs (AMD EPYC), summing to 76 s.", "BoltzTraP2, band interpolation and search for valleys (18 atoms, 16 bands, 134 irreducible k-points): 3 s on 4 vCPUs (AMD EPYC).", "Together these used 57 vCPU-minutes."]}}